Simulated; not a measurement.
{"property": "migration barrier of a dopant or an impurity", "host": "MgO", "host_structure": "rock-salt", "guest": "As", "defect": "interstitial As", "charge": -1, "unpaired_electrons": 0, "choice_of_charge": "A rough first look in r²SCAN tried the charges +5, +3, +1 and −1. This one was taken as the lowest of those over part of the gap. It needn't be the stable one at a given Fermi level.", "definition": "The highest point of the lowest path that was found on which the guest can travel without end in at least one direction, counted from the defect's lowest form (a form is a relaxed local minimum), at a fixed charge and spin. As for diffusion in equilibrium, the path needn't pass through that form, though a guest that starts there has to get out of it first. The guest may take a host atom's site while that atom stays beside it (within 3.3 Å for the lowest form, unless the path has a lower one, and about 4.7 Å on the way, or 0.3 Å more in the larger cell). It leaves out the energy to form the defect, and any trapping at others.", "method": "Plane-wave PAW DFT in our DFT code, on the host's r²SCAN lattice, with the supercell fixed and all atoms free. Forms were relaxed from many starts and joined by climbing-image elastic bands, in r²SCAN at 420 eV, in 128 sites with one mean-value k-point. The search then went on from its low forms and hops in 250 sites with the Γ point. In all it took 68 relaxations and 47 bands in r²SCAN. r²SCAN's barrier is from single points on the deciding structures, at 520 eV with one mean-value k-point. HSE06's adds to each of those the change from r²SCAN to HSE06 in the 128-site cell, where both relaxed the forms and the bands. HSE06 had no search of its own. The barrier has no spin polarisation. Single points at 420 eV, with the searches' k-points, then tested the lowest form and the highest saddle against r²SCAN's triplet and, if that lay under 2.5 eV above, against a start with opposite spins. Warnings about magnetism can come from those. A charged cell has a uniform background, and no correction, which would nearly cancel in a barrier. There is no zero-point, thermal, spin–orbit or added dispersion term.", "known_errors": "Against measured barriers of interstitials, r²SCAN missed 13 in covalent semiconductors, mostly silicon, by 0.11 eV on average (at worst 0.75 too low); 5 of H, Li and He in TiO₂, SnO₂ and In₂O₃ by 0.42 eV on average (at worst 1.15 too low); and 10 loosely measured ones, most in nitrides, by 0.43 eV on average (at worst 1.15 too low). HSE06 did about as well. None was of a halogen or in HfO₂, ZrO₂ or Al₂O₃, and a measured barrier can include trapping or be along a harder direction. The search can miss a lower form or path. A second one, with other random starts and twice the effort, moved 3 of 97 barriers by over 0.1 eV. VASP, on the same structures, came within 0.02 eV of 18 r²SCAN barriers of closed-shell defects in hosts with a gap, on average, and 0.11 at worst.", "migration_barrier_eV": {"r2SCAN": 1.04, "HSE06": 0.99}, "r2SCAN_barrier_is_for_travel": "in all three dimensions", "directions": {"about": "These are r²SCAN's as relaxed, and those by extent count from form A. Directions and planes are in the conventional cell, and stand for their equivalents, which together may span more dimensions than one path does. All but the lowest had a lighter search, and so are upper bounds.", "r2SCAN_barriers_by_extent_of_travel_eV": {"in all three dimensions": 1.04}}, "path": {"about": "Structures and energies here are r²SCAN's as relaxed, before the final single points, and energies count from form A. A letter stands for all of a form's copies by symmetry, and a hop may be taken either way. Up to five of the lowest forms are listed, with those on the path. Other atoms than those named may lie well off their sites.", "forms": {"A": {"r2SCAN_energy_eV": 0.0, "is": "As 0.3 Å from a site of O, with a displaced O atom 1.8 Å from it. Nearest to the guest are 1 O at 1.78 Å."}, "B": {"r2SCAN_energy_eV": 0.15, "is": "As on a site of O, with a displaced O atom 1.8 Å from it. Nearest to the guest are 1 O at 1.80 Å."}, "C": {"r2SCAN_energy_eV": 0.98, "is": "As on a site of O, with a displaced O atom 3.1 Å from it. Nearest to the guest are 6 Mg at 2.30 to 2.32 Å."}}, "hops": [{"hop": 1, "between": ["A", "B"], "largest_moves": "O by 0.9 Å", "r2SCAN_energies_along_it_eV": [0.0, 0.04, 0.14, 0.19, 0.15]}, {"hop": 2, "between": ["A", "A"], "largest_moves": "As by 2.4 Å, O by 1.4 Å and O by 1.4 Å", "r2SCAN_energies_along_it_eV": [0.0, 0.33, 0.98, 1.04, 0.99, 0.69, 0.22, 0.0], "is_the_highest": true}], "a_sequence_of_hops_that_repeats": [1, 1, 2], "at_the_highest_saddle": "Nearest to the guest are 2 O at 2.03 Å, 2 Mg at 2.18 Å and 2 Mg at 2.49 Å."}, "r2SCAN_as_relaxed_by_sites_in_the_supercell_eV": {"128": 1.07, "250": 1.04, "128, for the larger cell's form and saddle": 1.01}, "structures": {"about": "The cells are the host's r²SCAN ones. The atoms are those within 4.5 Å of the guest, in Å from it, as r²SCAN relaxed them. The saddle needn't lie beside the lowest form.", "space_group": "Fm-3m (225)", "conventional_cell_ang": [[4.204, 0.0, 0.0], [0.0, 4.204, 0.0], [0.0, 0.0, 4.204]], "supercell_ang": [[0.0, 10.511, 10.511], [10.511, 0.0, 10.511], [10.511, 10.511, 0.0]], "lowest_form": ["As 0.00 0.00 0.00", "O 1.03 1.03 -1.03", "Mg -2.23 0.27 -0.27", "Mg 0.27 0.27 2.23", "Mg 0.27 -2.23 -0.27", "Mg 0.15 0.15 -2.48", "Mg 2.48 0.15 -0.15", "Mg 0.15 2.48 -0.15", "O -2.01 -2.01 -0.19", "O -2.01 0.19 2.01", "O 0.19 -2.01 2.01", "O -2.01 0.20 -2.38", "O -2.01 2.38 -0.20", "O 0.20 -2.01 -2.38", "O 0.20 2.38 2.01", "O 2.38 0.20 2.01", "O 2.38 -2.01 -0.20", "Mg -1.89 -1.89 1.89", "Mg -1.91 -1.91 -2.27", "Mg -1.91 2.27 1.91", "Mg 2.27 -1.91 1.91", "O 2.50 0.05 -2.50", "O 0.05 2.50 -2.50", "O 2.50 2.50 -0.05", "Mg -1.93 2.33 -2.33", "Mg 2.33 2.33 1.93", "Mg 2.33 -1.93 -2.33", "Mg 2.21 2.21 -2.21", "O -4.13 0.20 -0.20", "O 0.20 -4.13 -0.20", "O 0.20 0.20 4.13", "O 0.18 0.17 -4.45", "O 0.18 4.45 -0.17", "O 4.45 0.17 -0.17", "Mg -4.05 -1.95 -0.19", "Mg -4.05 0.19 1.95", "Mg -1.95 0.19 4.05", "Mg -1.95 -4.05 -0.19", "Mg 0.19 -1.95 4.05", "Mg 0.19 -4.05 1.95"], "highest_saddle": ["As 0.00 0.00 0.00", "O -0.07 -1.43 -1.43", "O -0.07 1.43 1.43", "Mg -0.37 1.52 -1.52", "Mg -0.37 -1.52 1.52", "Mg 2.03 -1.03 -1.03", "Mg 2.03 1.03 1.03", "Mg -2.10 -1.06 -1.06", "Mg -2.10 1.06 1.06", "O 2.27 1.18 -1.18", "O 2.27 -1.18 1.18", "O -2.34 1.24 -1.24", "O -2.34 -1.24 1.24", "Mg -0.06 -1.06 -3.28", "Mg -0.06 -3.28 -1.06", "Mg -0.06 1.06 3.28", "Mg -0.06 3.28 1.06", "O -0.08 1.11 -3.33", "O -0.08 -3.33 1.11", "O -0.08 3.33 -1.11", "O -0.08 -1.11 3.33", "Mg 2.08 1.07 -3.16", "Mg 2.08 -3.16 1.07", "Mg 2.08 -1.07 3.17", "Mg 2.08 3.17 -1.07", "O 2.06 -1.04 -3.20", "O 2.06 -3.20 -1.04", "O 2.06 1.04 3.20", "O 2.06 3.20 1.04", "O -2.19 -1.03 -3.20", "O -2.19 -3.20 -1.03", "O -2.19 1.03 3.20", "O -2.19 3.20 1.03", "Mg -2.27 1.06 -3.26", "Mg -2.27 -3.26 1.06", "Mg -2.27 -1.06 3.26", "Mg -2.27 3.26 -1.06", "O 4.16 -1.06 -1.06", "O 4.16 1.06 1.06", "Mg 4.19 -1.06 1.07", "Mg 4.19 1.07 -1.06"]}, "warnings_in_any_run_including_those_set_aside": {"cutoff_below_recommended": "The cutoff of 420 eV is below the recommended 500 eV.", "barrier_in_doubt": "The path is highest at an end point, so it has no barrier, to the accuracy of force_tolerance.", "neb_end_point": "The last end point is at least 1.116 eV higher than another geometry on the same side of the energy maximum, so the barrier from this end point is underestimated."}, "run_times": ["a first look at one charge, with several r²SCAN relaxations side by side, in our DFT code (129 atoms): 251 s on 16 vCPUs (AMD EPYC).", "a stretch of the search, which is many r²SCAN relaxations and elastic bands, in our DFT code, 2 runs (129 to 251 atoms): 1,021 to 6,803 s each on 16 vCPUs (AMD EPYC).", "r²SCAN single point, in our DFT code, 2 runs (129 atoms): 33 to 45 s each on 16 vCPUs (AMD EPYC).", "r²SCAN single point, at the higher cutoff and on the finer mesh, in our DFT code, 3 runs (251 atoms): 52 to 71 s each on 16 vCPUs (AMD EPYC).", "relaxations in r²SCAN and then in HSE06, in our DFT code, 2 runs (129 atoms): 120 to 129 s each on 16 vCPUs (AMD EPYC).", "elastic bands in r²SCAN and then in HSE06, with their ends' relaxations, in our DFT code (129 atoms): 750 s on 16 vCPUs (AMD EPYC).", "HSE06 single point, in our DFT code (129 atoms): 98 s on 16 vCPUs (AMD EPYC).", "r²SCAN single points that test a closed shell against spin-polarised states, in our DFT code, 3 runs (129 to 251 atoms): 65 to 297 s each on 16 vCPUs (AMD EPYC)."]}